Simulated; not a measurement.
{"material": "GaN with Fe on 4.17% of the cation sites, stress-free", "wanted": "its permittivity, stiffness and piezoelectric constants", "series": ["GaN with 2 X on cation sites, in a cell of 48 formula units, stress-free: the element X changes", "GaN with n Fe on cation sites, in a cell of 48 formula units, stress-free: the number n changes"], "method": "Plane-wave PAW DFT in our DFT code, at 0 K, in a neutral periodic cell of 48 formula units, Ga46Fe2N48, with a smooth cutoff centred at 570 eV (510 in HSE06). Structures were searched with the learned potential PET-MAD, and relaxed on the forces of r²SCAN+rVV10. The cations are in one fixed quasi-random arrangement. The cell's a and c are relaxed, and it keeps its hexagonal shape. The moments of Fe start high and parallel, and there is no Hubbard U. Values in r²SCAN, PBEsol, LDA and HSE06 are each relaxed again in that functional, on its own lattice. Gaps are between the last filled and the first empty level on four k-points that include Γ, after a search for lower electronic states. Optical permittivities and Born charges are by perturbation theory, on k-points that our DFT code refines. The ions' harmonic response, the stiffness and the Berry phases are by finite differences on a shifted 2×2×2 k-mesh, and in HSE06 on those four points.", "definitions": "Permittivities are relative and at fixed strain, stiffnesses are at fixed field, and piezoelectric constants are the proper ones. All are those of one domain, with no part from moving walls, hopping defects or a change of phase. Axis 3 is c, from a cation to the anion that it bonds along c, and the tensors are averaged about it. d33f = e33/C33 and e31f = e31 − e33·C13/C33 are a clamped film's, kt² = e33²/(e33² + ε₀·ε33·C33), and the sound speed is the longitudinal one at open circuit. The effective polar frequency is that at which one vibration with all the Born charges' strength would give the ions' part of the permittivity. The shifts are means along axis 3, for a field or a strain along it, and linearity is tested only there. Coordinations are Hoppe's effective ones.", "known_errors": ["Mean errors of r²SCAN+rVV10 against measurements at room temperature, with marks that were set beforehand: undoped wurtzites' stiffness, 5% on 15 values (mark 10%); undoped wurtzites' piezoelectric constants, 17% on 6 values (mark 20%); undoped wurtzites' static permittivity, 8% on 5 values (mark 15%); d33 in wurtzite alloys other than AlScN, 57% on 4 values (mark 30%), which misses; their gain in d33, 37% on 6 changes with doping (mark 50%); wurtzites' optical permittivity, 12% on 11 values (mark 10%) and 37% on 5 changes with doping (mark 50%), which misses.", "For GaN alone, the sizes were off by these amounts: static permittivity +0 to +1% (2 values); stiffness −2 to +5% (5 values); optical permittivity +1% (1 value).", "Most alloys' measured values are films' or resonators', and laboratories differ by up to about half, so that error may not all be the method's. Strained films, GaN's piezoelectric constants and hosts other than AlN, GaN and ZnO weren't checked against measurements.", "Against denser k-meshes, in three alloys, the semilocal permittivities, stiffnesses and e33 moved by 0.2% at most, and the shears' e by under 2%.", "In 8 polar cells VASP, along our DFT code's patterns of shifts, differed on average by 12.6% in the ions' part of ε33, 1.2% in e33 and 0.3% in C33.", "In 12 nitride alloys, the standard deviation between two or three quasi-random arrangements was 0 to 8% in e33, 1 to 12% in d33f and 0 to 5% in ε33."], "phases": {"wurtzite": {"static_permittivity_33": {"r²SCAN+rVV10": 10.82, "r²SCAN": 10.91, "PBEsol": 11.65, "LDA": 11.19, "HSE06": 10.48}, "static_permittivity_11": {"r²SCAN+rVV10": 9.79, "r²SCAN": 9.85, "PBEsol": 10.51, "LDA": 10.15, "HSE06": 9.44}, "optical_permittivity_33": {"r²SCAN+rVV10": 5.74, "r²SCAN": 5.73, "PBEsol": 6.36, "LDA": 6.18, "HSE06": 5.34}, "optical_permittivity_11": {"r²SCAN+rVV10": 5.57, "r²SCAN": 5.56, "PBEsol": 6.15, "LDA": 5.98, "HSE06": 5.2}, "e33_C_per_m2": {"r²SCAN+rVV10": 0.78, "r²SCAN": 0.72, "PBEsol": 0.74, "LDA": 0.8, "HSE06": 0.76}, "e31_C_per_m2": {"r²SCAN+rVV10": -0.43, "r²SCAN": -0.4, "PBEsol": -0.42, "LDA": -0.46, "HSE06": -0.41}, "e15_C_per_m2": {"r²SCAN+rVV10": -0.3, "r²SCAN": -0.27, "PBEsol": -0.28, "LDA": -0.3, "HSE06": -0.28}, "d33_pm_per_V": {"r²SCAN+rVV10": 2.7, "r²SCAN": 2.5, "PBEsol": 2.7, "LDA": 2.8, "HSE06": 2.6}, "d31_pm_per_V": {"r²SCAN+rVV10": -1.4, "r²SCAN": -1.3, "PBEsol": -1.5, "LDA": -1.5, "HSE06": -1.4}, "d15_pm_per_V": {"r²SCAN+rVV10": -3.1, "r²SCAN": -2.8, "PBEsol": -3.1, "LDA": -3.3, "HSE06": -2.9}, "d33f_pm_per_V": {"r²SCAN+rVV10": 1.97, "r²SCAN": 1.84, "PBEsol": 1.99, "LDA": 2.01, "HSE06": 1.94}, "e31f_C_per_m2": {"r²SCAN+rVV10": -0.63, "r²SCAN": -0.58, "PBEsol": -0.61, "LDA": -0.67, "HSE06": -0.6}, "thickness_coupling_kt2_percent": {"r²SCAN+rVV10": 1.6, "r²SCAN": 1.4, "PBEsol": 1.4, "LDA": 1.6, "HSE06": 1.6}, "C33_GPa": {"r²SCAN+rVV10": 396, "r²SCAN": 391, "PBEsol": 374, "LDA": 401, "HSE06": 394}, "C11_GPa": {"r²SCAN+rVV10": 358, "r²SCAN": 356, "PBEsol": 338, "LDA": 359, "HSE06": 362}, "C12_GPa": {"r²SCAN+rVV10": 137, "r²SCAN": 133, "PBEsol": 129, "LDA": 139, "HSE06": 134}, "C13_GPa": {"r²SCAN+rVV10": 101, "r²SCAN": 97, "PBEsol": 96, "LDA": 104, "HSE06": 100}, "C44_GPa": {"r²SCAN+rVV10": 94, "r²SCAN": 95, "PBEsol": 89, "LDA": 93, "HSE06": 98}, "sound_speed_along_c_km_per_s": {"r²SCAN+rVV10": 8.12, "r²SCAN": 8.09, "PBEsol": 7.91, "LDA": 8.08, "HSE06": 8.13}, "gap_eV": {"r²SCAN+rVV10": 1.86, "r²SCAN": 1.87, "PBEsol": 0.97, "LDA": 0.76, "HSE06": 3.09}, "lattice_constants_A": {"r²SCAN+rVV10": [3.179, 5.176], "r²SCAN": [3.186, 5.187], "PBEsol": [3.183, 5.186], "LDA": [3.153, 5.141], "HSE06": [3.187, 5.179]}, "what_explains_them_in_r²SCAN+rVV10": {"c_over_a": 1.628, "mean_u": 0.3767, "least_and_most_buckling_of_a_column_A": [0.63, 0.64], "volume_per_cation_site_A3": 22.65, "density_g_per_cm3": 6.096, "by_element": {"Ga": {"coordination": 4.0, "bond_A": 1.944, "bader_charge_e": 1.67, "born_charge_11_33_e": [2.65, 2.78], "shift_against_N_pm_per_MV_per_cm": 0.23, "shift_against_N_pm_per_percent_of_strain": 0.85}, "Fe": {"coordination": 4.0, "bond_A": 1.963, "bader_charge_e": 1.54, "born_charge_11_33_e": [2.24, 2.46], "shift_against_N_pm_per_MV_per_cm": 0.21, "shift_against_N_pm_per_percent_of_strain": 1.17}, "N": {"coordination": 4.0, "bond_A": 1.945, "bader_charge_e": -1.66, "born_charge_11_33_e": [-2.63, -2.77]}}, "moment_muB": 10.0, "effective_polar_frequency_11_33_per_cm": [554, 531], "ions'_part_of_the_permittivity_33": {"linear": 5.08, "between fields of ±1 MV/cm": 5.08}, "with_the_ions_clamped": {"e33_C_per_m2": -0.9, "C33_GPa": 460}, "ions'_part_of_e33_C_per_m2": {"linear": 1.68, "between strains of ±0.5%": 1.68}}}}, "changes": {"from": "GaN, stress-free", "the wurtzite phase's static permittivity along c": {"r²SCAN+rVV10": 0.28, "r²SCAN": 0.28, "PBEsol": 0.46, "LDA": 0.49, "HSE06": 0.2, "methods_agree_on_the_sign": "yes"}, "the wurtzite phase's e33, in C/m²": {"r²SCAN+rVV10": -0.01, "r²SCAN": -0.01, "PBEsol": -0.01, "LDA": -0.01, "HSE06": -0.01, "methods_agree_on_the_sign": "too close to tell"}, "the wurtzite phase's d33 with its plane clamped, in pm/V": {"r²SCAN+rVV10": 0.01, "r²SCAN": 0.02, "PBEsol": 0.03, "LDA": 0.03, "HSE06": 0.02, "methods_agree_on_the_sign": "too close to tell"}, "the wurtzite phase's thickness coupling kt², in %": {"r²SCAN+rVV10": 0.0, "r²SCAN": 0.0, "PBEsol": -0.1, "LDA": -0.1, "HSE06": 0.0, "methods_agree_on_the_sign": "too close to tell"}, "the wurtzite phase's C33, in GPa": {"r²SCAN+rVV10": -8, "r²SCAN": -8, "PBEsol": -8, "LDA": -8, "HSE06": -7, "methods_agree_on_the_sign": "yes"}}, "r²SCAN+rVV10_structure_of_the_wurtzite_phase": {"cell_A": [[9.537, 0.0, 0.0], [0.0, 11.012, 0.0], [0.0, 0.0, 10.353]], "fractional_positions": {"Ga": "0.9999 0.0000 0.0001; 0.1666 0.2501 0.0000; 0.0002 0.1667 0.2501; 0.1666 0.4167 0.2501; 0.0000 0.0001 0.5001; 0.1664 0.2503 0.5001; 0.0001 0.1667 0.7500; 0.1666 0.4168 0.7501; 0.0000 0.5000 0.0000; 0.1666 0.7498 0.0001; 0.0001 0.6666 0.2502; 0.1665 0.9164 0.2496; 0.9997 0.5000 0.5001; 0.1666 0.7497 0.5001; 0.0000 0.6666 0.7500; 0.1664 0.9165 0.7502; 0.3333 0.0000 0.9997; 0.5001 0.2501 0.0000; 0.3331 0.1669 0.2497; 0.4998 0.4164 0.2501; 0.5002 0.2502 0.5001; 0.3333 0.1670 0.7501; 0.4999 0.4167 0.7500; 0.3333 0.4999 0.0000; 0.4998 0.7500 0.9996; 0.3332 0.6665 0.2501; 0.5000 0.9169 0.2497; 0.3334 0.4999 0.5000; 0.4999 0.7498 0.5002; 0.3332 0.6666 0.7499; 0.5002 0.9166 0.7501; 0.6667 0.0001 0.0000; 0.8334 0.2500 0.0001; 0.6667 0.1668 0.2500; 0.8336 0.4164 0.2501; 0.6668 0.0001 0.5001; 0.8333 0.2498 0.5000; 0.6666 0.1667 0.7500; 0.8334 0.4165 0.7501; 0.6667 0.4998 0.9997; 0.8335 0.7501 0.9997; 0.8334 0.9171 0.2502; 0.6669 0.4996 0.5002; 0.8336 0.7503 0.5001; 0.6668 0.6666 0.7497; 0.8333 0.9168 0.7500", "Fe": "0.3332 0.0001 0.4998; 0.6666 0.6667 0.2499", "N": "0.0001 0.0004 0.1883; 0.1665 0.2502 0.1883; 0.0001 0.1667 0.4384; 0.1664 0.4170 0.4384; 0.0000 0.0000 0.6884; 0.1666 0.2502 0.6884; 0.0000 0.1667 0.9383; 0.1666 0.4167 0.9384; 0.9999 0.5000 0.1884; 0.1667 0.7497 0.1884; 0.9998 0.6664 0.4385; 0.1651 0.9157 0.4377; 0.9999 0.5000 0.6884; 0.1666 0.7499 0.6884; 0.0000 0.6665 0.9383; 0.1665 0.9165 0.9386; 0.3331 0.0003 0.1882; 0.4999 0.2498 0.1883; 0.3332 0.1684 0.4378; 0.5002 0.4168 0.4384; 0.3332 0.0000 0.6895; 0.5000 0.2500 0.6884; 0.3333 0.1669 0.9386; 0.4998 0.4167 0.9383; 0.3333 0.4999 0.1884; 0.4983 0.7507 0.1876; 0.3333 0.6666 0.4384; 0.5015 0.9158 0.4378; 0.3333 0.5000 0.6883; 0.4999 0.7500 0.6886; 0.3332 0.6665 0.9382; 0.5002 0.9167 0.9385; 0.6668 0.0002 0.1883; 0.8336 0.2497 0.1884; 0.6667 0.1667 0.4384; 0.8334 0.4164 0.4384; 0.6667 0.0000 0.6884; 0.8334 0.2499 0.6884; 0.6667 0.1668 0.9384; 0.8335 0.4166 0.9383; 0.6667 0.4983 0.1878; 0.8349 0.7510 0.1878; 0.6670 0.6664 0.4396; 0.8334 0.9169 0.4385; 0.6667 0.4998 0.6886; 0.8335 0.7501 0.6886; 0.6667 0.6666 0.9382; 0.8333 0.9168 0.9383"}}, "run_times": ["one phase's search with PET-MAD, and its r²SCAN+rVV10 relaxations in our DFT code, 2 runs (96 atoms): 172 to 299 s each on 8 vCPUs (Intel Xeon).", "r²SCAN+rVV10 relaxations and responses to fields and strains, for 1 phase, in our DFT code (96 atoms): 4,388 s on 16 vCPUs (AMD EPYC).", "the phases relaxed again in r²SCAN, in our DFT code, with steps from PET-MAD (96 atoms): 150 s on 8 vCPUs (Intel Xeon).", "r²SCAN relaxations and responses to fields and strains, for 1 phase, in our DFT code (96 atoms): 2,502 s on 16 vCPUs (AMD EPYC).", "the phases relaxed again in PBEsol, in our DFT code, with steps from PET-MAD (96 atoms): 54 s on 8 vCPUs (Intel Xeon).", "PBEsol relaxations and responses to fields and strains, for 1 phase, in our DFT code (96 atoms): 3,601 s on 16 vCPUs (AMD EPYC).", "the phases relaxed again in LDA, in our DFT code, with steps from PET-MAD (96 atoms): 98 s on 8 vCPUs (AMD EPYC).", "LDA relaxations and responses to fields and strains, for 1 phase, in our DFT code (96 atoms): 2,327 s on 16 vCPUs (Intel Xeon).", "HSE06 relaxations and responses to fields and strains, for 1 phase, in our DFT code (96 atoms): 445 s on one H100."]}